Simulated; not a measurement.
{"material": "amorphous Sm₂O₃ on 4H-SiC", "family": "amorphous insulators on GaN and silicon carbide", "design": {"channel": "4H-SiC", "host": "Sm", "guest": null, "share": 0.4, "nitrogen": 0}, "what": "one periodic stack of partly crystallised Sm₂O₃ and 4H-SiC(0001), with two interfaces", "formula": "Sm36C120H24O66Si120", "method": "Quenched from the melt with the learned potential PET-MAD, and partly relaxed in r²SCAN (our DFT code) with the channel's inner planes held. The barriers use this stack's line-up, HSE06 edges for the channel, and dielectric-dependent PBE0 edges for the vibrating glass. The channel is two mirrored halves, whose backs are capped with hydrogen and face each other across a gap.", "check_against_measurements": {"summary": "Barriers for holes were compared with 18 photoemission values from three groups, mostly of simple oxides on GaN. A change of insulator within one group's values was 0.63 eV off, against 1.03 eV for predicting no change, but among the metal oxides alone it was hardly better than predicting no change. Barriers for electrons failed the same check (1.6 eV off, no better than no change), and oxynitrides, the interface's own dipole and the other properties are unchecked.", "properties": {"barrier for holes": {"bar": "missed, with an error in a change of 0.63 eV, where 0.5 was allowed and predicting no change gives 1.03", "least_change_taken_as_resolved": "0.65 eV"}}, "failed": {"barrier for electrons": "an error in a change of 1.63 eV, against a bar of 0.50 and 1.60 for predicting no change"}}, "known_limit": "Against 12 measured cases on GaN and SiC, ten of this method's conduction edges were within about 0.8 eV, as often high as low. MgO's was about 3 eV too low, and that of an oxide of Al and Ti 1.5 eV too high. So a change in the barrier for electrons between insulators was no better than predicting none. Where our DFT code holds a lanthanide's 4f shell in the core, it uses pslibrary's PAW files with an added f projector. That projector was set by agreement with VASP, so a repeat in VASP isn't wholly independent.", "caveats": ["The learned potential treated Sm as Y. DFT has Sm with its 4f shell in the core, so the edges leave out any 4f levels.", "By our own rule, a cell is partly crystallised if its cations' strongest Bragg peak is over half a perfect crystal's. Glassy ones have 0.15 to 0.4 of it, and some lie between.", "The hybrid's gaps of these glasses can miss those of real films by about 2 eV either way. Silica's is 9.9 eV against a measured 8.9 (Afanas'ev and Stesmans, 2000), and MgO's barriers on GaN are 2.3 eV for holes and 0.1 for electrons, against a measured 1.2 and 2.8 (Supardan and colleagues, 2019)."], "caution": "Some of these results are doubtful; see the notes after them.", "quench_ps": 13.8, "partly_crystallised": true, "strongest_bragg_peak_of_the_cations": 0.628, "barriers_ev": {"electrons": -1.016, "holes": 2.891}, "r2scan_gap_at_one_k_point_ev": 1.795, "largest_force_left_ev_angstrom": 0.78, "structure_from_learned_potential": {"lattice_angstrom": [[9.228, 5.328, 0.0], [-9.228, 5.328, 0.0], [0.0, 0.0, 45.125]], "sites_fractional": [["Si", 0.9959, 0.4948, 0.6082], ["Si", 0.1636, 0.8292, 0.6073], ["Si", 0.9976, 0.9954, 0.6066], ["Si", 0.1639, 0.3275, 0.6073], ["Si", 0.3271, 0.6595, 0.6072], ["Si", 0.3307, 0.1661, 0.6075], ["Si", 0.4986, 0.5002, 0.6068], ["Si", 0.6643, 0.8299, 0.6074], ["Si", 0.4953, 0.9916, 0.6077], ["Si", 0.6645, 0.3323, 0.6093], ["Si", 0.8314, 0.6639, 0.6065], ["Si", 0.8311, 0.1626, 0.6084], ["C", 0.1622, 0.6624, 0.5936], ["C", 0.3312, 0.9973, 0.594], ["C", 0.1638, 0.1626, 0.593], ["C", 0.3299, 0.4954, 0.5932], ["C", 0.4959, 0.8273, 0.5934], ["C", 0.4994, 0.3324, 0.594], ["C", 0.6656, 0.665, 0.5929], ["C", 0.8314, 0.9977, 0.5936], ["C", 0.6635, 0.1633, 0.5952], ["C", 0.8306, 0.4958, 0.5937], ["C", 0.9987, 0.8303, 0.593], ["C", 0.9972, 0.3293, 0.594], ["Si", 0.1657, 0.6658, 0.5517], ["Si", 0.333, 0.9995, 0.5518], ["Si", 0.1662, 0.1661, 0.5514], ["Si", 0.3327, 0.4992, 0.5515], ["Si", 0.4991, 0.8322, 0.5517], ["Si", 0.5003, 0.3332, 0.5519], ["Si", 0.6664, 0.6665, 0.5514], ["Si", 0.833, 0.9999, 0.5517], ["Si", 0.6661, 0.1663, 0.5523], ["Si", 0.8327, 0.499, 0.5518], ["Si", 0.9999, 0.8329, 0.5513], ["Si", 0.9994, 0.3326, 0.5519], ["C", 0.1667, 0.5, 0.5377], ["C", 0.3333, 0.8333, 0.5377], ["C", 0.1667, 1.0, 0.5377], ["C", 0.3333, 0.3333, 0.5377], ["C", 0.5, 0.6667, 0.5377], ["C", 0.5, 0.1667, 0.5377], ["C", 0.6667, 0.5, 0.5377], ["C", 0.8333, 0.8333, 0.5377], ["C", 0.6667, 1.0, 0.5377], ["C", 0.8333, 0.3333, 0.5377], ["C", 0.0, 0.6667, 0.5377], ["C", 0.0, 0.1667, 0.5377], ["Si", 0.1667, 0.5, 0.4957], ["Si", 0.3333, 0.8333, 0.4957], ["Si", 0.1667, 1.0, 0.4957], ["Si", 0.3333, 0.3333, 0.4957], ["Si", 0.5, 0.6667, 0.4957], ["Si", 0.5, 0.1667, 0.4957], ["Si", 0.6667, 0.5, 0.4957], ["Si", 0.8333, 0.8333, 0.4957], ["Si", 0.6667, 1.0, 0.4957], ["Si", 0.8333, 0.3333, 0.4957], ["Si", 0.0, 0.6667, 0.4957], ["Si", 0.0, 0.1667, 0.4957], ["C", 0.1667, 0.6667, 0.4817], ["C", 0.3333, 0.0, 0.4817], ["C", 0.1667, 0.1667, 0.4817], ["C", 0.3333, 0.5, 0.4817], ["C", 0.5, 0.8333, 0.4817], ["C", 0.5, 0.3333, 0.4817], ["C", 0.6667, 0.6667, 0.4817], ["C", 0.8333, 0.0, 0.4817], ["C", 0.6667, 0.1667, 0.4817], ["C", 0.8333, 0.5, 0.4817], ["C", 0.0, 0.8333, 0.4817], ["C", 0.0, 0.3333, 0.4817], ["Si", 0.1667, 0.6667, 0.4399], ["Si", 0.3333, 0.0, 0.4399], ["Si", 0.1667, 0.1667, 0.4399], ["Si", 0.3333, 0.5, 0.4399], ["Si", 0.5, 0.8333, 0.4399], ["Si", 0.5, 0.3333, 0.4399], ["Si", 0.6667, 0.6667, 0.4399], ["Si", 0.8333, 0.0, 0.4399], ["Si", 0.6667, 0.1667, 0.4399], ["Si", 0.8333, 0.5, 0.4399], ["Si", 0.0, 0.8333, 0.4399], ["Si", 0.0, 0.3333, 0.4399], ["C", 1.0, 0.5, 0.4261], ["C", 0.1667, 0.8333, 0.4261], ["C", 0.0, 0.0, 0.4261], ["C", 0.1667, 0.3333, 0.4261], ["C", 0.3333, 0.6667, 0.4261], ["C", 0.3333, 0.1667, 0.4261], ["C", 0.5, 0.5, 0.4261], ["C", 0.6667, 0.8333, 0.4261], ["C", 0.5, 1.0, 0.4261], ["C", 0.6667, 0.3333, 0.4261], ["C", 0.8333, 0.6667, 0.4261], ["C", 0.8333, 0.1667, 0.4261], ["Si", 1.0, 0.5, 0.3841], ["Si", 0.1667, 0.8333, 0.3841], ["Si", 0.0, 0.0, 0.3841], ["Si", 0.1667, 0.3333, 0.3841], ["Si", 0.3333, 0.6667, 0.3841], ["Si", 0.3333, 0.1667, 0.3841], ["Si", 0.5, 0.5, 0.3841], ["Si", 0.6667, 0.8333, 0.3841], ["Si", 0.5, 1.0, 0.3841], ["Si", 0.6667, 0.3333, 0.3841], ["Si", 0.8333, 0.6667, 0.3841], ["Si", 0.8333, 0.1667, 0.3841], ["C", 0.1667, 0.6667, 0.3701], ["C", 0.3333, 0.0, 0.3701], ["C", 0.1667, 0.1667, 0.3701], ["C", 0.3333, 0.5, 0.3701], ["C", 0.5, 0.8333, 0.3701], ["C", 0.5, 0.3333, 0.3701], ["C", 0.6667, 0.6667, 0.3701], ["C", 0.8333, 0.0, 0.3701], ["C", 0.6667, 0.1667, 0.3701], ["C", 0.8333, 0.5, 0.3701], ["C", 0.0, 0.8333, 0.3701], ["C", 0.0, 0.3333, 0.3701], ["H", 0.1667, 0.6667, 0.3464], ["H", 0.3333, 0.0, 0.3464], ["H", 0.1667, 0.1667, 0.3464], ["H", 0.3333, 0.5, 0.3464], ["H", 0.5, 0.8333, 0.3464], ["H", 0.5, 0.3333, 0.3464], ["H", 0.6667, 0.6667, 0.3464], ["H", 0.8333, 0.0, 0.3464], ["H", 0.6667, 0.1667, 0.3464], ["H", 0.8333, 0.5, 0.3464], ["H", 0.0, 0.8333, 0.3464], ["H", 0.0, 0.3333, 0.3464], ["Si", 0.9951, 0.4976, 0.9995], ["Si", 0.1694, 0.8351, 0.9979], ["Si", 0.0079, 0.0042, 0.0004], ["Si", 0.161, 0.3334, 0.0004], ["Si", 0.3311, 0.6674, 0.0007], ["Si", 0.334, 0.1746, 0.0003], ["Si", 0.5009, 0.505, 0.0005], ["Si", 0.6705, 0.837, 0.0011], ["Si", 0.5012, 0.9998, 0.9983], ["Si", 0.6671, 0.3407, 0.9986], ["Si", 0.8411, 0.6748, 0.9999], ["Si", 0.8348, 0.1641, 0.9987], ["C", 0.164, 0.6662, 0.0134], ["C", 0.3356, 0.004, 0.0123], ["C", 0.1686, 0.1716, 0.0149], ["C", 0.3323, 0.501, 0.0138], ["C", 0.5005, 0.8346, 0.0138], ["C", 0.5021, 0.3387, 0.0138], ["C", 0.6694, 0.6694, 0.0138], ["C", 0.8371, 0.0018, 0.0142], ["C", 0.6676, 0.1696, 0.0117], ["C", 0.833, 0.5033, 0.0137], ["C", 0.006, 0.8373, 0.0141], ["C", 0.9958, 0.3327, 0.014], ["Si", 0.1657, 0.6666, 0.0554], ["Si", 0.3335, 0.0005, 0.055], ["Si", 0.1669, 0.1674, 0.0561], ["Si", 0.333, 0.5, 0.0558], ["Si", 0.5, 0.8338, 0.0557], ["Si", 0.5006, 0.3343, 0.0557], ["Si", 0.6673, 0.667, 0.0558], ["Si", 0.8342, 0.0007, 0.0558], ["Si", 0.6668, 0.1674, 0.0548], ["Si", 0.8332, 0.5005, 0.0555], ["Si", 0.0014, 0.8339, 0.0556], ["Si", 0.9989, 0.3329, 0.0557], ["C", 0.1667, 0.5, 0.0696], ["C", 0.3333, 0.8333, 0.0696], ["C", 0.1667, 1.0, 0.0696], ["C", 0.3333, 0.3333, 0.0696], ["C", 0.5, 0.6667, 0.0696], ["C", 0.5, 0.1667, 0.0696], ["C", 0.6667, 0.5, 0.0696], ["C", 0.8333, 0.8333, 0.0696], ["C", 0.6667, 1.0, 0.0696], ["C", 0.8333, 0.3333, 0.0696], ["C", 0.0, 0.6667, 0.0696], ["C", 0.0, 0.1667, 0.0696], ["Si", 0.1667, 0.5, 0.1116], ["Si", 0.3333, 0.8333, 0.1116], ["Si", 0.1667, 1.0, 0.1116], ["Si", 0.3333, 0.3333, 0.1116], ["Si", 0.5, 0.6667, 0.1116], ["Si", 0.5, 0.1667, 0.1116], ["Si", 0.6667, 0.5, 0.1116], ["Si", 0.8333, 0.8333, 0.1116], ["Si", 0.6667, 1.0, 0.1116], ["Si", 0.8333, 0.3333, 0.1116], ["Si", 0.0, 0.6667, 0.1116], ["Si", 0.0, 0.1667, 0.1116], ["C", 0.1667, 0.6667, 0.1256], ["C", 0.3333, 0.0, 0.1256], ["C", 0.1667, 0.1667, 0.1256], ["C", 0.3333, 0.5, 0.1256], ["C", 0.5, 0.8333, 0.1256], ["C", 0.5, 0.3333, 0.1256], ["C", 0.6667, 0.6667, 0.1256], ["C", 0.8333, 0.0, 0.1256], ["C", 0.6667, 0.1667, 0.1256], ["C", 0.8333, 0.5, 0.1256], ["C", 0.0, 0.8333, 0.1256], ["C", 0.0, 0.3333, 0.1256], ["Si", 0.1667, 0.6667, 0.1674], ["Si", 0.3333, 0.0, 0.1674], ["Si", 0.1667, 0.1667, 0.1674], ["Si", 0.3333, 0.5, 0.1674], ["Si", 0.5, 0.8333, 0.1674], ["Si", 0.5, 0.3333, 0.1674], ["Si", 0.6667, 0.6667, 0.1674], ["Si", 0.8333, 0.0, 0.1674], ["Si", 0.6667, 0.1667, 0.1674], ["Si", 0.8333, 0.5, 0.1674], ["Si", 0.0, 0.8333, 0.1674], ["Si", 0.0, 0.3333, 0.1674], ["C", 1.0, 0.5, 0.1812], ["C", 0.1667, 0.8333, 0.1812], ["C", 0.0, 0.0, 0.1812], ["C", 0.1667, 0.3333, 0.1812], ["C", 0.3333, 0.6667, 0.1812], ["C", 0.3333, 0.1667, 0.1812], ["C", 0.5, 0.5, 0.1812], ["C", 0.6667, 0.8333, 0.1812], ["C", 0.5, 1.0, 0.1812], ["C", 0.6667, 0.3333, 0.1812], ["C", 0.8333, 0.6667, 0.1812], ["C", 0.8333, 0.1667, 0.1812], ["Si", 1.0, 0.5, 0.2232], ["Si", 0.1667, 0.8333, 0.2232], ["Si", 0.0, 0.0, 0.2232], ["Si", 0.1667, 0.3333, 0.2232], ["Si", 0.3333, 0.6667, 0.2232], ["Si", 0.3333, 0.1667, 0.2232], ["Si", 0.5, 0.5, 0.2232], ["Si", 0.6667, 0.8333, 0.2232], ["Si", 0.5, 1.0, 0.2232], ["Si", 0.6667, 0.3333, 0.2232], ["Si", 0.8333, 0.6667, 0.2232], ["Si", 0.8333, 0.1667, 0.2232], ["C", 0.1667, 0.6667, 0.2372], ["C", 0.3333, 0.0, 0.2372], ["C", 0.1667, 0.1667, 0.2372], ["C", 0.3333, 0.5, 0.2372], ["C", 0.5, 0.8333, 0.2372], ["C", 0.5, 0.3333, 0.2372], ["C", 0.6667, 0.6667, 0.2372], ["C", 0.8333, 0.0, 0.2372], ["C", 0.6667, 0.1667, 0.2372], ["C", 0.8333, 0.5, 0.2372], ["C", 0.0, 0.8333, 0.2372], ["C", 0.0, 0.3333, 0.2372], ["H", 0.1667, 0.6667, 0.2609], ["H", 0.3333, 0.0, 0.2609], ["H", 0.1667, 0.1667, 0.2609], ["H", 0.3333, 0.5, 0.2609], ["H", 0.5, 0.8333, 0.2609], ["H", 0.5, 0.3333, 0.2609], ["H", 0.6667, 0.6667, 0.2609], ["H", 0.8333, 0.0, 0.2609], ["H", 0.6667, 0.1667, 0.2609], ["H", 0.8333, 0.5, 0.2609], ["H", 0.0, 0.8333, 0.2609], ["H", 0.0, 0.3333, 0.2609], ["Sm", 0.1551, 0.6499, 0.6755], ["O", 0.8138, 0.9787, 0.8279], ["Sm", 0.816, 0.3005, 0.8015], ["O", 0.1061, 0.689, 0.8523], ["O", 0.4546, 0.4049, 0.7], ["O", 0.8328, 0.7062, 0.8375], ["Sm", 0.2584, 0.4182, 0.8048], ["O", 0.9331, 0.7788, 0.7551], ["O", 0.4993, 0.5093, 0.6431], ["O", 0.8317, 0.6661, 0.6425], ["Sm", 0.3657, 0.0426, 0.6729], ["Sm", 0.772, 0.8365, 0.8668], ["O", 0.1504, 0.6935, 0.7535], ["O", 0.8343, 0.1511, 0.962], ["Sm", 0.1325, 0.6927, 0.8036], ["Sm", 0.5944, 0.903, 0.6789], ["O", 0.9957, 0.9891, 0.6431], ["O", 0.9869, 0.9273, 0.8886], ["O", 0.575, 0.1136, 0.6962], ["Sm", 0.7892, 0.2865, 0.9331], ["O", 0.5797, 0.1543, 0.9071], ["Sm", 0.5914, 0.8687, 0.8043], ["O", 0.331, 0.5847, 0.9097], ["Sm", 0.878, 0.5516, 0.7467], ["O", 0.6465, 0.3604, 0.8317], ["O", 0.8742, 0.5319, 0.6975], ["Sm", 0.6528, 0.5423, 0.8063], ["O", 0.0229, 0.0115, 0.9648], ["O", 0.7558, 0.7423, 0.698], ["O", 0.9812, 0.4862, 0.9631], ["Sm", 0.8646, 0.5154, 0.8598], ["O", 0.0591, 0.0184, 0.7066], ["O", 0.491, 0.534, 0.8433], ["O", 0.6754, 0.8419, 0.9647], ["O", 0.8187, 0.2956, 0.7495], ["O", 0.1903, 0.8536, 0.6994], ["O", 0.8292, 0.2804, 0.8497], ["Sm", 0.7939, 0.8739, 0.7371], ["O", 0.6732, 0.7547, 0.9114], ["O", 0.9914, 0.488, 0.6447], ["Sm", 0.359, 0.6248, 0.8625], ["O", 0.6994, 0.7605, 0.785], ["O", 0.1606, 0.8252, 0.6442], ["O", 0.3922, 0.1111, 0.7512], ["O", 0.5595, 0.8724, 0.7504], ["O", 0.3292, 0.1687, 0.6434], ["Sm", 0.312, 0.3681, 0.9361], ["O", 0.3931, 0.0853, 0.8523], ["O", 0.0678, 0.3642, 0.6979], ["O", 0.5423, 0.8516, 0.8557], ["O", 0.4856, 0.9743, 0.6443], ["Sm", 0.341, 0.6691, 0.7466], ["O", 0.5004, 0.5114, 0.9632], ["Sm", 0.6043, 0.0965, 0.7429], ["Sm", 0.6881, 0.5719, 0.9344], ["O", 0.3899, 0.3138, 0.7968], ["O", 0.148, 0.3317, 0.9645], ["O", 0.1639, 0.3173, 0.6436], ["Sm", 0.0182, 0.2657, 0.7459], ["Sm", 0.9767, 0.8266, 0.6755], ["Sm", 0.9907, 0.272, 0.8743], ["Sm", 0.1468, 0.6368, 0.9328], ["O", 0.2767, 0.4337, 0.7527], ["Sm", 0.8676, 0.9697, 0.9334], ["Sm", 0.1718, 0.9052, 0.8703], ["Sm", 0.4003, 0.1175, 0.8042], ["O", 0.0361, 0.3446, 0.7915], ["O", 0.6629, 0.8336, 0.6431], ["O", 0.5952, 0.0849, 0.797], ["O", 0.7994, 0.0565, 0.7073], ["Sm", 0.6173, 0.0835, 0.8663], ["O", 0.6695, 0.358, 0.9618], ["O", 0.6963, 0.4733, 0.8925], ["O", 0.3374, 0.1951, 0.9642], ["O", 0.5002, 0.9878, 0.9615], ["O", 0.3332, 0.2315, 0.9033], ["O", 0.6506, 0.4676, 0.7592], ["O", 0.3105, 0.643, 0.6434], ["Sm", 0.4297, 0.3428, 0.7458], ["O", 0.9013, 0.5349, 0.7987], ["O", 0.1808, 0.8325, 0.9617], ["O", 0.8336, 0.1627, 0.6454], ["Sm", 0.9313, 0.8974, 0.8007], ["O", 0.3399, 0.6676, 0.8021], ["Sm", 0.155, 0.926, 0.7422], ["Sm", 0.4899, 0.3345, 0.8678], ["Sm", 0.819, 0.3154, 0.6777], ["O", 0.3274, 0.6669, 0.9641], ["O", 0.3709, 0.6874, 0.6987], ["Sm", 0.3255, 0.475, 0.6744], ["O", 0.8524, 0.6888, 0.9638], ["O", 0.6719, 0.3427, 0.6462], ["O", 0.2753, 0.8513, 0.9053], ["O", 0.97, 0.4365, 0.9008], ["O", 0.9712, 0.0554, 0.7647], ["O", 0.1701, 0.9226, 0.8012], ["Sm", 0.0004, 0.1456, 0.6753], ["Sm", 0.6641, 0.527, 0.6756], ["O", 0.1868, 0.4061, 0.8505], ["Sm", 0.3696, 0.0548, 0.9337], ["Sm", 0.5027, 0.7954, 0.9339], ["O", 0.8073, 0.0821, 0.8968]]}, "structure_after_r2scan": {"lattice_angstrom": [[9.228, 5.328, 0.0], [-9.228, 5.328, 0.0], [0.0, 0.0, 45.125]], "sites_fractional": [["Si", 0.9977, 0.4955, 0.6072], ["Si", 0.1638, 0.8286, 0.6067], ["Si", 0.9983, 0.9956, 0.6053], ["Si", 0.1629, 0.3277, 0.606], ["Si", 0.33, 0.661, 0.6069], ["Si", 0.3288, 0.1661, 0.6062], ["Si", 0.4993, 0.4994, 0.606], ["Si", 0.6665, 0.8301, 0.6072], ["Si", 0.4938, 0.9955, 0.6079], ["Si", 0.665, 0.3321, 0.6083], ["Si", 0.8317, 0.664, 0.6057], ["Si", 0.83, 0.1615, 0.6073], ["C", 0.1646, 0.6627, 0.5932], ["C", 0.3302, 0.9977, 0.5935], ["C", 0.163, 0.1633, 0.592], ["C", 0.3307, 0.4958, 0.5929], ["C", 0.4978, 0.8304, 0.5941], ["C", 0.4995, 0.3319, 0.5935], ["C", 0.6655, 0.665, 0.5925], ["C", 0.8314, 0.9973, 0.5931], ["C", 0.6631, 0.1635, 0.5946], ["C", 0.8314, 0.4963, 0.5933], ["C", 0.9988, 0.8298, 0.5924], ["C", 0.9962, 0.3288, 0.5933], ["Si", 0.1662, 0.6658, 0.5515], ["Si", 0.3328, 0.9994, 0.5516], ["Si", 0.1659, 0.1661, 0.5509], ["Si", 0.3328, 0.4992, 0.5513], ["Si", 0.4996, 0.8329, 0.5519], ["Si", 0.5004, 0.3332, 0.5516], ["Si", 0.6664, 0.6665, 0.5512], ["Si", 0.8329, 0.9997, 0.5514], ["Si", 0.6659, 0.1662, 0.5521], ["Si", 0.8328, 0.4989, 0.5516], ["Si", 1.0, 0.8326, 0.5511], ["Si", 0.9991, 0.3323, 0.5515], ["C", 0.1667, 0.5, 0.5377], ["C", 0.3333, 0.8333, 0.5377], ["C", 0.1667, 1.0, 0.5377], ["C", 0.3333, 0.3333, 0.5377], ["C", 0.5, 0.6667, 0.5377], ["C", 0.5, 0.1667, 0.5377], ["C", 0.6667, 0.5, 0.5377], ["C", 0.8333, 0.8333, 0.5377], ["C", 0.6667, 1.0, 0.5377], ["C", 0.8333, 0.3333, 0.5377], ["C", 0.0, 0.6667, 0.5377], ["C", 0.0, 0.1667, 0.5377], ["Si", 0.1667, 0.5, 0.4957], ["Si", 0.3333, 0.8333, 0.4957], ["Si", 0.1667, 1.0, 0.4957], ["Si", 0.3333, 0.3333, 0.4957], ["Si", 0.5, 0.6667, 0.4957], ["Si", 0.5, 0.1667, 0.4957], ["Si", 0.6667, 0.5, 0.4957], ["Si", 0.8333, 0.8333, 0.4957], ["Si", 0.6667, 1.0, 0.4957], ["Si", 0.8333, 0.3333, 0.4957], ["Si", 0.0, 0.6667, 0.4957], ["Si", 0.0, 0.1667, 0.4957], ["C", 0.1667, 0.6667, 0.4817], ["C", 0.3333, 0.0, 0.4817], ["C", 0.1667, 0.1667, 0.4817], ["C", 0.3333, 0.5, 0.4817], ["C", 0.5, 0.8333, 0.4817], ["C", 0.5, 0.3333, 0.4817], ["C", 0.6667, 0.6667, 0.4817], ["C", 0.8333, 0.0, 0.4817], ["C", 0.6667, 0.1667, 0.4817], ["C", 0.8333, 0.5, 0.4817], ["C", 0.0, 0.8333, 0.4817], ["C", 0.0, 0.3333, 0.4817], ["Si", 0.1667, 0.6667, 0.4399], ["Si", 0.3333, 0.0, 0.4399], ["Si", 0.1667, 0.1667, 0.4399], ["Si", 0.3333, 0.5, 0.4399], ["Si", 0.5, 0.8333, 0.4399], ["Si", 0.5, 0.3333, 0.4399], ["Si", 0.6667, 0.6667, 0.4399], ["Si", 0.8333, 0.0, 0.4399], ["Si", 0.6667, 0.1667, 0.4399], ["Si", 0.8333, 0.5, 0.4399], ["Si", 0.0, 0.8333, 0.4399], ["Si", 0.0, 0.3333, 0.4399], ["C", 1.0, 0.5, 0.4261], ["C", 0.1667, 0.8333, 0.4261], ["C", 0.0, 0.0, 0.4261], ["C", 0.1667, 0.3333, 0.4261], ["C", 0.3333, 0.6667, 0.4261], ["C", 0.3333, 0.1667, 0.4261], ["C", 0.5, 0.5, 0.4261], ["C", 0.6667, 0.8333, 0.4261], ["C", 0.5, 1.0, 0.4261], ["C", 0.6667, 0.3333, 0.4261], ["C", 0.8333, 0.6667, 0.4261], ["C", 0.8333, 0.1667, 0.4261], ["Si", 1.0, 0.5, 0.3841], ["Si", 0.1667, 0.8333, 0.3841], ["Si", 0.0, 0.0, 0.3841], ["Si", 0.1667, 0.3333, 0.3841], ["Si", 0.3333, 0.6667, 0.3841], ["Si", 0.3333, 0.1667, 0.3841], ["Si", 0.5, 0.5, 0.3841], ["Si", 0.6667, 0.8333, 0.3841], ["Si", 0.5, 1.0, 0.3841], ["Si", 0.6667, 0.3333, 0.3841], ["Si", 0.8333, 0.6667, 0.3841], ["Si", 0.8333, 0.1667, 0.3841], ["C", 0.1667, 0.6667, 0.3701], ["C", 0.3333, 0.0, 0.3701], ["C", 0.1667, 0.1667, 0.3701], ["C", 0.3333, 0.5, 0.3701], ["C", 0.5, 0.8333, 0.3701], ["C", 0.5, 0.3333, 0.3701], ["C", 0.6667, 0.6667, 0.3701], ["C", 0.8333, 0.0, 0.3701], ["C", 0.6667, 0.1667, 0.3701], ["C", 0.8333, 0.5, 0.3701], ["C", 0.0, 0.8333, 0.3701], ["C", 0.0, 0.3333, 0.3701], ["H", 0.1667, 0.6667, 0.3464], ["H", 0.3333, 0.0, 0.3464], ["H", 0.1667, 0.1667, 0.3464], ["H", 0.3333, 0.5, 0.3464], ["H", 0.5, 0.8333, 0.3464], ["H", 0.5, 0.3333, 0.3464], ["H", 0.6667, 0.6667, 0.3464], ["H", 0.8333, 0.0, 0.3464], ["H", 0.6667, 0.1667, 0.3464], ["H", 0.8333, 0.5, 0.3464], ["H", 0.0, 0.8333, 0.3464], ["H", 0.0, 0.3333, 0.3464], ["Si", 0.9941, 0.4972, 0.001], ["Si", 0.1702, 0.8373, 0.9989], ["Si", 0.0102, 0.0054, 0.0011], ["Si", 0.1614, 0.3353, 0.0012], ["Si", 0.334, 0.6695, 0.0012], ["Si", 0.3347, 0.1776, 0.001], ["Si", 0.5004, 0.5047, 0.001], ["Si", 0.6699, 0.8372, 0.0017], ["Si", 0.5044, 0.0034, 0.9985], ["Si", 0.6677, 0.3404, 0.9998], ["Si", 0.8427, 0.6765, 0.0009], ["Si", 0.8368, 0.164, 0.0005], ["C", 0.1653, 0.6672, 0.0134], ["C", 0.3373, 0.0064, 0.0124], ["C", 0.1691, 0.1735, 0.0154], ["C", 0.3329, 0.5023, 0.0141], ["C", 0.5015, 0.8371, 0.0141], ["C", 0.5028, 0.3394, 0.0145], ["C", 0.6696, 0.6696, 0.014], ["C", 0.8381, 0.0007, 0.0148], ["C", 0.6696, 0.1707, 0.0125], ["C", 0.8331, 0.5045, 0.0144], ["C", 0.0071, 0.8383, 0.0148], ["C", 0.997, 0.3337, 0.0151], ["Si", 0.1659, 0.6666, 0.0556], ["Si", 0.334, 0.0009, 0.0551], ["Si", 0.1669, 0.1678, 0.0564], ["Si", 0.3331, 0.5, 0.056], ["Si", 0.5001, 0.8343, 0.0559], ["Si", 0.5007, 0.3345, 0.056], ["Si", 0.6672, 0.6668, 0.0559], ["Si", 0.8344, 0.0001, 0.0561], ["Si", 0.667, 0.1673, 0.0552], ["Si", 0.833, 0.5006, 0.0559], ["Si", 0.0015, 0.834, 0.0561], ["Si", 0.9991, 0.333, 0.0563], ["C", 0.1667, 0.5, 0.0696], ["C", 0.3333, 0.8333, 0.0696], ["C", 0.1667, 1.0, 0.0696], ["C", 0.3333, 0.3333, 0.0696], ["C", 0.5, 0.6667, 0.0696], ["C", 0.5, 0.1667, 0.0696], ["C", 0.6667, 0.5, 0.0696], ["C", 0.8333, 0.8333, 0.0696], ["C", 0.6667, 1.0, 0.0696], ["C", 0.8333, 0.3333, 0.0696], ["C", 0.0, 0.6667, 0.0696], ["C", 0.0, 0.1667, 0.0696], ["Si", 0.1667, 0.5, 0.1116], ["Si", 0.3333, 0.8333, 0.1116], ["Si", 0.1667, 1.0, 0.1116], ["Si", 0.3333, 0.3333, 0.1116], ["Si", 0.5, 0.6667, 0.1116], ["Si", 0.5, 0.1667, 0.1116], ["Si", 0.6667, 0.5, 0.1116], ["Si", 0.8333, 0.8333, 0.1116], ["Si", 0.6667, 1.0, 0.1116], ["Si", 0.8333, 0.3333, 0.1116], ["Si", 0.0, 0.6667, 0.1116], ["Si", 0.0, 0.1667, 0.1116], ["C", 0.1667, 0.6667, 0.1256], ["C", 0.3333, 0.0, 0.1256], ["C", 0.1667, 0.1667, 0.1256], ["C", 0.3333, 0.5, 0.1256], ["C", 0.5, 0.8333, 0.1256], ["C", 0.5, 0.3333, 0.1256], ["C", 0.6667, 0.6667, 0.1256], ["C", 0.8333, 0.0, 0.1256], ["C", 0.6667, 0.1667, 0.1256], ["C", 0.8333, 0.5, 0.1256], ["C", 0.0, 0.8333, 0.1256], ["C", 0.0, 0.3333, 0.1256], ["Si", 0.1667, 0.6667, 0.1674], ["Si", 0.3333, 0.0, 0.1674], ["Si", 0.1667, 0.1667, 0.1674], ["Si", 0.3333, 0.5, 0.1674], ["Si", 0.5, 0.8333, 0.1674], ["Si", 0.5, 0.3333, 0.1674], ["Si", 0.6667, 0.6667, 0.1674], ["Si", 0.8333, 0.0, 0.1674], ["Si", 0.6667, 0.1667, 0.1674], ["Si", 0.8333, 0.5, 0.1674], ["Si", 0.0, 0.8333, 0.1674], ["Si", 0.0, 0.3333, 0.1674], ["C", 1.0, 0.5, 0.1812], ["C", 0.1667, 0.8333, 0.1812], ["C", 0.0, 0.0, 0.1812], ["C", 0.1667, 0.3333, 0.1812], ["C", 0.3333, 0.6667, 0.1812], ["C", 0.3333, 0.1667, 0.1812], ["C", 0.5, 0.5, 0.1812], ["C", 0.6667, 0.8333, 0.1812], ["C", 0.5, 1.0, 0.1812], ["C", 0.6667, 0.3333, 0.1812], ["C", 0.8333, 0.6667, 0.1812], ["C", 0.8333, 0.1667, 0.1812], ["Si", 1.0, 0.5, 0.2232], ["Si", 0.1667, 0.8333, 0.2232], ["Si", 0.0, 0.0, 0.2232], ["Si", 0.1667, 0.3333, 0.2232], ["Si", 0.3333, 0.6667, 0.2232], ["Si", 0.3333, 0.1667, 0.2232], ["Si", 0.5, 0.5, 0.2232], ["Si", 0.6667, 0.8333, 0.2232], ["Si", 0.5, 1.0, 0.2232], ["Si", 0.6667, 0.3333, 0.2232], ["Si", 0.8333, 0.6667, 0.2232], ["Si", 0.8333, 0.1667, 0.2232], ["C", 0.1667, 0.6667, 0.2372], ["C", 0.3333, 0.0, 0.2372], ["C", 0.1667, 0.1667, 0.2372], ["C", 0.3333, 0.5, 0.2372], ["C", 0.5, 0.8333, 0.2372], ["C", 0.5, 0.3333, 0.2372], ["C", 0.6667, 0.6667, 0.2372], ["C", 0.8333, 0.0, 0.2372], ["C", 0.6667, 0.1667, 0.2372], ["C", 0.8333, 0.5, 0.2372], ["C", 0.0, 0.8333, 0.2372], ["C", 0.0, 0.3333, 0.2372], ["H", 0.1667, 0.6667, 0.2609], ["H", 0.3333, 0.0, 0.2609], ["H", 0.1667, 0.1667, 0.2609], ["H", 0.3333, 0.5, 0.2609], ["H", 0.5, 0.8333, 0.2609], ["H", 0.5, 0.3333, 0.2609], ["H", 0.6667, 0.6667, 0.2609], ["H", 0.8333, 0.0, 0.2609], ["H", 0.6667, 0.1667, 0.2609], ["H", 0.8333, 0.5, 0.2609], ["H", 0.0, 0.8333, 0.2609], ["H", 0.0, 0.3333, 0.2609], ["Sm", 0.1648, 0.6559, 0.6758], ["O", 0.8135, 0.9981, 0.8355], ["Sm", 0.8335, 0.281, 0.8035], ["O", 0.1242, 0.6853, 0.8532], ["O", 0.4438, 0.352, 0.6965], ["O", 0.8815, 0.7229, 0.8372], ["Sm", 0.2882, 0.4376, 0.8084], ["O", 0.9554, 0.7724, 0.7656], ["O", 0.5037, 0.5088, 0.6423], ["O", 0.8319, 0.6655, 0.6417], ["Sm", 0.3848, 0.0928, 0.6773], ["Sm", 0.7328, 0.7756, 0.8671], ["O", 0.1512, 0.6909, 0.7526], ["O", 0.841, 0.1467, 0.9644], ["Sm", 0.1159, 0.7102, 0.8028], ["Sm", 0.5876, 0.9062, 0.6764], ["O", 0.9978, 0.9898, 0.6416], ["O", 0.9862, 0.9722, 0.8842], ["O", 0.6001, 0.139, 0.6969], ["Sm", 0.7997, 0.2834, 0.9341], ["O", 0.5883, 0.2093, 0.9036], ["Sm", 0.5794, 0.8434, 0.8093], ["O", 0.3278, 0.5857, 0.9113], ["Sm", 0.8942, 0.5495, 0.7453], ["O", 0.6445, 0.3351, 0.8339], ["O", 0.9036, 0.5496, 0.6956], ["Sm", 0.6821, 0.5485, 0.8058], ["O", 0.0351, 0.0138, 0.9658], ["O", 0.7767, 0.7324, 0.702], ["O", 0.9733, 0.4808, 0.9649], ["Sm", 0.8824, 0.5052, 0.8618], ["O", 0.0819, 0.0351, 0.7059], ["O", 0.5336, 0.6039, 0.8358], ["O", 0.6729, 0.8414, 0.9656], ["O", 0.838, 0.2979, 0.7506], ["O", 0.212, 0.8704, 0.7001], ["O", 0.8533, 0.2776, 0.8525], ["Sm", 0.7924, 0.8625, 0.7406], ["O", 0.6814, 0.7534, 0.9144], ["O", 0.9969, 0.4886, 0.6434], ["Sm", 0.309, 0.6396, 0.8652], ["O", 0.7265, 0.7792, 0.7893], ["O", 0.1584, 0.82, 0.6431], ["O", 0.4047, 0.1084, 0.7533], ["O", 0.5687, 0.8612, 0.7539], ["O", 0.3196, 0.1726, 0.6417], ["Sm", 0.3056, 0.3717, 0.9351], ["O", 0.3995, 0.0779, 0.8555], ["O", 0.0817, 0.3739, 0.6977], ["O", 0.5334, 0.8419, 0.8646], ["O", 0.4828, 0.9901, 0.6447], ["Sm", 0.3442, 0.6695, 0.747], ["O", 0.4973, 0.5092, 0.9639], ["Sm", 0.6225, 0.0916, 0.7432], ["Sm", 0.691, 0.5596, 0.9367], ["O", 0.4245, 0.3362, 0.7985], ["O", 0.1443, 0.3365, 0.9653], ["O", 0.1591, 0.3196, 0.6423], ["Sm", 0.0398, 0.2642, 0.7455], ["Sm", 0.9903, 0.8293, 0.6744], ["Sm", 0.9943, 0.2066, 0.8724], ["Sm", 0.1459, 0.6344, 0.9349], ["O", 0.2927, 0.4367, 0.7528], ["Sm", 0.87, 0.9694, 0.9348], ["Sm", 0.1683, 0.9173, 0.8685], ["Sm", 0.4278, 0.1316, 0.8069], ["O", 0.055, 0.323, 0.794], ["O", 0.6736, 0.8318, 0.6434], ["O", 0.6054, 0.0728, 0.7999], ["O", 0.7995, 0.0517, 0.7103], ["Sm", 0.6305, 0.0871, 0.8667], ["O", 0.6669, 0.3536, 0.9631], ["O", 0.711, 0.5289, 0.8871], ["O", 0.3376, 0.2033, 0.9652], ["O", 0.5088, 0.9995, 0.9613], ["O", 0.3032, 0.202, 0.9032], ["O", 0.6645, 0.4889, 0.756], ["O", 0.3243, 0.6491, 0.6433], ["Sm", 0.4404, 0.3402, 0.7458], ["O", 0.896, 0.5131, 0.8012], ["O", 0.183, 0.839, 0.9626], ["O", 0.8271, 0.1552, 0.6444], ["Sm", 0.9524, 0.9309, 0.8069], ["O", 0.3265, 0.6749, 0.8041], ["Sm", 0.1595, 0.9417, 0.743], ["Sm", 0.4973, 0.3156, 0.8733], ["Sm", 0.8296, 0.3202, 0.677], ["O", 0.3352, 0.6725, 0.9648], ["O", 0.3881, 0.6894, 0.6988], ["Sm", 0.3265, 0.4663, 0.6742], ["O", 0.8613, 0.6958, 0.9647], ["O", 0.6705, 0.3393, 0.6453], ["O", 0.2719, 0.8461, 0.9041], ["O", 0.9795, 0.4459, 0.9024], ["O", 0.0013, 0.0506, 0.7632], ["O", 0.1846, 0.9487, 0.8105], ["Sm", 0.9999, 0.144, 0.6743], ["Sm", 0.6693, 0.5236, 0.675], ["O", 0.2081, 0.3922, 0.8555], ["Sm", 0.3561, 0.0514, 0.9351], ["Sm", 0.5081, 0.8051, 0.9316], ["O", 0.7906, 0.0948, 0.9034]]}, "definitions": "The barrier for holes is the channel's valence edge less the insulator's, and that for electrons is the insulator's conduction edge less the channel's. By our own rule, the glass's valence edge passes over one filled level for every 20 anions, which in oxides usually puts it 0.2 to 0.7 eV under the highest, and with nitrogen can put it further. Its conduction edge passes over up to as many empty levels that are spread over fewer than ten atoms.", "notes_on_the_results": {"caveats": ["Half or more of this design's stacks partly crystallised, so its mean barriers aren't those of a wholly amorphous insulator."]}, "run_times": ["r²SCAN and HSE06 on the channel's crystal in our DFT code (8 atoms): 8 s on 16 vCPUs (Intel Xeon).", "melt, quench and vibrations of the glass with PET-MAD, 6 runs (95 atoms): 1,280 to 1,773 s each on 4 vCPUs (AMD EPYC).", "r²SCAN relaxation of the glass in our DFT code, 6 runs (95 atoms): 160 to 521 s each on 16 vCPUs (AMD EPYC, Intel Xeon).", "levels of the glass in our DFT code, once with HSE06 and twice with dielectric-dependent PBE0, 6 runs (95 atoms): 225 to 435 s each on 16 vCPUs (AMD EPYC, Intel Xeon).", "melt and quench of the insulator on the channel with PET-MAD, 10 runs (270 atoms): 891 to 1,647 s each on 16 vCPUs (AMD EPYC, Intel Xeon).", "r²SCAN relaxation of the stack in our DFT code, 10 runs (366 atoms): 288 to 755 s each on 16 vCPUs (AMD EPYC, Intel Xeon)."]}